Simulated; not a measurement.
{"film": "CoSi", "face": "CoSi(100)", "precursor": "Co2(CO)8", "co_reactants": ["SiH4"], "about": "A calculated cycle of thermal atomic layer deposition (ALD), in growth on one face of the film itself, so it says nothing of nucleation on another material. Its values are calculated, and use a measurement only where they say so. The precursor and the process may never have been tried, and volatility wasn't calculated. * marks an adsorbed species, (g) a gas and (s) a solid. Formulas show which atoms are joined, and no multiple bonds.", "caveat": "In rev-vdW-DF2's tests of this slab with Cl, CO and an adatom, a finer k-mesh than the energies' moved an energy of adsorption by up to 0.008 eV (0.5%), a wider cell (where the site was the same) by 0.005 eV (0.3%), and more held layers by 0.01 eV (0.7%), where the percentages are of those energies' mean size. The clean slab has no moment in rev-vdW-DF2, but r²SCAN+rVV10 has a magnetic state that is 20 meV an atom lower, which isn't used.", "series": ["Thermal ALD on CoSi(100) with SiH4, in which the metal's precursor changes", "Thermal ALD on CoSi(100) from Co2(CO)8, in which the co-reactant changes", "Thermal ALD from Co2(CO)8 and SiH4, in which the film or its face changes"], "conditions": "Co2(CO)8 at 10 Pa for 2 s, then SiH4 at 100 Pa for 10 s, each followed by 5 s in vacuum. Single Co(CO)4 units are in equilibrium with larger molecules, which are taken to land as such units with no barrier.", "method": {"slab": "The slab was cut from the crystal at rev-vdW-DF2's lattice (a = 4.419 Å), and is 7.5 Å thick, with its lowest 50% of atoms held and Co and Si outermost. In rev-vdW-DF2 it had the lowest surface energy, by only 1 to 3%, of 29 endings of 6 low-index faces that aren't polar, each in its smallest cell, at chemical potentials midway between those of the film's equilibria with its two neighbouring solids.", "dft": "Plane-wave PAW DFT in our DFT code. Each adsorbed fragment and each step was calculated alone on a slab about 11 to 14 Å wide. Learned potentials proposed poses and paths, and rev-vdW-DF2 gave the structures and the adsorbates' harmonic vibrations. r²SCAN+rVV10, optB88-vdW and RPBE are single points on those. optB88-vdW is close kin to rev-vdW-DF2, so their agreement shows little. RPBE has no dispersion, and can leave a molecule unbound on those structures, which acts as a false barrier to its landing, so its kinetics means little for bulky precursors. r²SCAN+rVV10 would make this slab a magnet, so for states with a moment it ran without spin, and rev-vdW-DF2's change with spin was added. ", "network": "The steps were listed by rule: the loss of each ligand, the scissions of small fragments, chosen transfers of H and of ligands, and the ways to volatile products. A step outside that list may be faster. A metal complex or silane that any of our cycles doses is taken only in the pose in which it lands, even where a step makes it on the face. Some have a form that is lower by 0.2 to about 2 eV, so such a step can be far too slow. No step here joins C* to C2*, which can matter. ", "rates": "Harmonic transition-state theory, on the adsorbates' own modes less a saddle's lowest, with those under 50 cm⁻¹ raised to that, and ideal gases with their full entropy. There's no tunnelling, and equivalent paths count once. Diffusion and a molecule's landing in its adsorbed state are assumed to have no barrier. An atom joins or leaves a solid, with no barrier, as a bare adatom. On a flat face a lone one usually lies well above the solid, so the last ligand may leave more easily at a real step or island. A metal atom can also do so with one of the face's O, as at a kink, and in a further run with one halogen. Either can give etching, which may or may not be real. Where DFT's layers of a compound film's own elements, or of Al or Zn, gather into islands, atoms also pass straight between those and the solids, which can speed etching as well as growth, though a step's values are a lone adatom's. Other atoms first have to leave theirs.", "simulation": "Our own mean-field rate equations, with 15 sites a nm² and nothing fitted to measurements, ran from the clean face for up to 100 cycles. Residues can go on building up for thousands, so even a growth that isn't marked as still changing may later fall, or stop. By-products never return, one with a metal, Si or B but no C or H leaves no faster than its vapour pressure in that functional allows (where it isn't also a reactant, and the calculated solids and 100 Pa of O2 can make it up; RPBE's is often many powers of ten above the others', and can give false etching), and the face keeps its structure. In a cycle, residues stay on top and block the face, and a solid that their chemical potentials favour is only noted. The precursor was also run by itself, on the steps that all its cycles on this face share, and once more with its metal's carbides, nitrides, oxides and phosphides free to grow and one atomic layer of the film within reach. Any carbon of its own can also become graphite, with no barrier, in a third such run, and in no other. In those three its own O, and its N except on a nitride, are crowded as its other fragments are. No other solid has a surface of its own, so the model can miss the growth of an oxide that ends a real window. The cycles ended sooner only where they repeated exactly, or were very slow to integrate. Any others are marked as still changing if their deposit varied by over 5% plus 0.005 atoms a nm² in the last 30, unless they swing. A swing's mean can depend on the time steps. The metal and each calculated compound of the film's two elements can grow, with no barrier to nucleation or to mixing, though a bare metal atom reaches a compound only through its pure solid, and one atomic layer of the earlier film can react in each cycle, or in the whole of a reactant's run by itself. Many windows rest on that depth. Si or B that nothing takes up stays adsorbed, so its dose limits itself by assumption. Bare foreign adatoms that are under 1e-20 a site name no solid, unless the face also holds islands of them, or bare carbon chains.", "crowding": "A fragment's binding weakens as in DFT's layers of it, or of one with the same two or more atoms other than H, and steeply beyond the densest, which a small cell can make too sharp for a large ligand. Any other, and NH3, is raised by the layer's spreading pressure times its van der Waals footprint, and if it's volatile by at most its binding. Any attraction in DFT's layers is left out, unless single atoms gather into islands. A gas with a calculated vapour pressure counts as volatile above 1e-4 Pa, a sharp switch that can itself start or stop the growth. Only this cycle's own layers lend their curves, so another cycle on this face may crowd the same fragment differently. A molecule that may lie on top of the layer takes almost no room, so one that evaporates slowly can pile up past a layer. A metal complex's saddle is raised as its reactants are, and any other by the mean of its two sides. There are no hydrogen bonds between unlike species, so NH3 and H2O are hindered too much. In 5678 of our rev-vdW-DF2 calculations of a fragment or a saddle in a layer of another, made after this rule was chosen, the mean rise was 0.52 eV, and 0.80 eV by this rule, whose mean error was 0.50 eV (77% of the rises' mean size). 40% of those layers were of O, CO, Cl or F, and 75% on pure metals. A full layer can jam, since a step's products need their whole size in it, which can give a false lack of growth. Growth can be very sensitive to those sizes: making one residue 7% smaller cut one cycle's a hundredfold, and giving fragments that differ only in H their own sizes, in place of one, moved some onsets by over 200 K, in several functionals alike. The model also assumes that H crowds only H, that bare metal atoms crowd only each other, that a co-reactant's own O, N, halogen, Si, B, Al or Zn species crowd only each other (but for O beside a halide or oxide precursor), and that all the rest crowd each other. In DFT's layers those groups do crowd each other. The assumption stands in for a real layer's defects and for reactions on top of it, so the groups' amounts can add up to more than a real face holds. One further run has a single group."}, "checks_against_measurements": ["This model missed our pass mark against published processes (70% of each outcome right, and temperatures within 50 K, better than guessing their median and 75% in order). So did an earlier version, whose cases guided its changes. It ran at its own doses, on flat faces, and is fitted to no case, but wasn't built blind to any. Growth counted, self-limited or not, at any temperature that the paper tried, unless one foreign solid stayed favoured. The figures are rev-vdW-DF2's. Its new cases are too few for a pass. Of 6 processes that grew the metal, it grew it in 3, but all of those are just old cases with one more dose. In 6 that grew an oxide or a nitride, it grew no metal, but nothing else either. For 7 precursors, its temperatures of decomposition were a mean 219 K from the published ones (42% of the absolute temperature; +162 K with its sign), or 120 K (23%; +40 K) if their carbon can become graphite, against 85 K for guessing their median. Many of the published ones are only upper bounds, and one is disputed. On the old cases, which are no test of the changes, it grew the metal in 19 of the 24 that did (RPBE in 4, and rev-vdW-DF2 in 2 if every adsorbate crowds every other), and wrongly in 3 of the 11 that didn't. It was off by 78 K (16%; +58 K) in 18 lowest reported temperatures of growth, against 47 K for guessing, and by 267 K (50%; +255 K) in 8 of decomposition, or 126 K (24%; +37 K) with graphite, against 86 K. Temperatures outside 50 to 650 °C count as those ends, and without graphite 9 of the 15 precursors didn't decompose below 650 °C. Most of the processes that grew the metal burn the ligands of Ru, Rh or Ir, and none confirms the model's growth from a chloride, or of a silicide or an aluminide.", "Against the tabulated enthalpies of 26 whole reactions of 12 precursors (halides, carbonyls and RuO₄), for each molecule of precursor, the mean absolute error was 1.57 eV (47% of the mean size) in rev-vdW-DF2, 1.59 (47%) in r²SCAN+rVV10, 1.94 (57%) in optB88-vdW and 1.76 (52%) in RPBE. Every one was too far uphill in every method, so the methods' spread doesn't show this error. VASP repeated three of them in all but RPBE, and was a further 0.05 to 0.36 eV uphill (2% to 13% of the error). In rev-vdW-DF2, 93 differences between them of over 0.3 eV (5.1 on average) were 15% off, and 95% had the right sign. So rev-vdW-DF2 missed our pass mark (0.5 eV and 15%). For 3 that burn two precursors' ligands, the mean absolute error was 5.53 eV (8.9% of the mean size) in rev-vdW-DF2, 4.46 (7.1%) in r²SCAN+rVV10, 5.67 (9.1%) in optB88-vdW and 4.88 (7.8%) in RPBE. So rev-vdW-DF2 missed our pass mark (the same).", "Against 15 barriers of small molecules on Ru, Rh, Ir and NiAl, derived from measurements (three are those of functionals that match molecular beams, one of them RPBE), the mean absolute error was 0.41 eV (46% of the mean size) in rev-vdW-DF2, 0.50 (55%) in r²SCAN+rVV10, 0.35 (39%) in optB88-vdW and 0.16 (18%) in RPBE. On average rev-vdW-DF2 put the 7 from the gas 0.56 eV (77%) too low, the 5 splittings on the surface 0.29 eV (31%) too low and the 3 recombinations 0.28 eV (22%) too high. In rev-vdW-DF2, 29 differences between them of over 0.2 eV (0.87 on average) were 58% off, and 86% had the right sign. So rev-vdW-DF2 missed our pass mark (0.2 eV and 25%, with differences under 50% off and 85% right in sign). RPBE met it. Trends between faces are barely tested. No measured case had a halogen, a precursor or a large ligand, or was on Mo or a silicide.", "Against 9 binding energies of H, O and small molecules on Ru, Rh and Ir, derived from measurements, the mean absolute error was 0.33 eV (29% of the mean size) in rev-vdW-DF2, 0.49 (43%) in r²SCAN+rVV10, 0.33 (29%) in optB88-vdW and 0.29 (25%) in RPBE. In rev-vdW-DF2, all of them were too strong. RPBE's error is mostly that of NH₃ and two alkanes, which it binds too weakly or not at all. In rev-vdW-DF2, 7 differences between them of over 0.2 eV (0.61 on average) were 25% off, and 100% had the right sign. So rev-vdW-DF2 missed our pass mark (0.2 eV and 25%, with differences under 50% off and 85% right in sign). Trends between faces are barely tested. No measured case had a halogen, a precursor or a large ligand, or was on Mo or a compound."], "this_network": {"fragments": 41, "steps": {"with a saddle": 56, "with no saddle on their lowest proposed path": 4}, "layers": 14}, "how_steps_are_given": "Each functional's list is the reaction energy and the barrier (electronic, in eV), and log10 of the rate constant per second at 200, 300 and 400 °C. All are for the bare face, and count from reactants that lie apart, so crowding changes them. A rate is the constant times each reactant's coverage, and a landing's is for one site at its dose's pressure. The bonds and the prefactor are rev-vdW-DF2's, and the prefactor goes with the electronic barrier at 300 °C. The lists of fastest steps rank only scissions, chosen transfers and desorption, and not additions or most other reverse steps, which may be faster.", "cycle": {"simulation": "rev-vdW-DF2's at 100 °C", "outcome": "self-limited growth, off the film's composition", "its last cycle's balance for each Co atom, to two figures, without traces but with side reactions, which an endless supply of gas can make huge": "0.44 Co2(CO)8(g) + 0.12 Co(CO)4(g) + 2 SiH4(g) → CoSi2(s) + 4 CO(g) + 4 H2(g)", "route": "One closed route along that cycle's net flows, for one unit of CoSi2. Others run beside it, so its net reaction needn't be the balance.", "net": {"reaction": "1/2 Co2(CO)8(g) + 2 SiH4(g) → CoSi2(s) + 4 CO(g) + 4 H2(g)", "electronic energy, and free energy at 200, 300 and 400 °C with each gas at 1 bar, in eV": {"rev-vdW-DF2": [1.43, -2.24, -2.94, -3.63], "r²SCAN+rVV10": [1.57, -2.1, -2.79, -3.49], "optB88-vdW": [1.66, -2.01, -2.7, -3.39], "RPBE": [1.4, -2.27, -2.96, -3.65]}, "agreement": "The functionals agree on the sign at 300 °C, where they differ by up to 0.26 eV, or 9% of its mean size.", "by_other_methods": {"about": "Enthalpy at 298 K, partly from measurement. The gases and the solid's free atoms are in each method, in Gaussians, with rev-vdW-DF2's vibrations. The atoms condense by their elements' measured enthalpies of sublimation (CRC Handbook, 2000), and a compound forms from its elements in rev-vdW-DF2. It has no spin–orbit coupling, whose lowering of a heavy atom would put deposition further downhill. No rate or simulation uses it. Against the tabulated enthalpies of 12 reductions of gaseous halides and oxides by H₂, the mean absolute error was 0.46 eV (20% of the mean size) in ωB97M-V, 0.55 (23%) in ωB97M(2) and 0.35 (15%) in CCSD(T). So ωB97M-V missed our pass mark (0.5 eV and 15%). On the 26 reactions by which the slabs' methods were checked, the mean absolute error was 0.72 eV (21% of the mean size) in ωB97M-V, 0.85 (25%) in ωB97M(2) and 0.32 (9.4%) in CCSD(T). On the 3 that burn ligands, the mean absolute error was 1.68 eV (2.7% of the mean size) in ωB97M-V, 1.68 (2.7%) in ωB97M(2) and 0.32 (2.1%) in CCSD(T) (on the 1 that gave a value). No scored case had Rh or Ir. The double hybrid ωB97M(2) can break down on Ni and Co complexes: it gives 4.0 eV for Ni(CO)4 → Ni + 4 CO, over twice CCSD(T)'s 1.9. No scored case had Co.", "enthalpy_at_25_°C_eV": {"ωB97M-V": -1.37, "ωB97M(2)": 2.45}}}, "doses": [{"dose": "Co2(CO)8", "sum": "1/2 Co2(CO)8(g) → Co(CO)2* + 2 CO(g)", "steps": [{"step": "Co2(CO)8(g) → 2 Co(CO)2* + 4 CO*", "times": "1/2", "note": "No minimum was found for Co(CO)4*, whose pieces stand for it.", "rev-vdW-DF2": [-8.36, 0.0, 3.6, 2.5, 0.4], "r²SCAN+rVV10": [-9.05, 0.0, 2.9, 0.5, -1.3], "optB88-vdW": [-8.26, 0.0, 3.5, 2.0, -0.1], "RPBE": [-6.57, 0.0, -2.9, -4.4, -5.5]}, {"step": "CO* → CO(g)", "times": "2", "rev-vdW-DF2": [2.08, 2.08, -5.6, -1.9, 0.6], "r²SCAN+rVV10": [2.26, 2.26, -7.5, -3.5, -0.7], "optB88-vdW": [2.04, 2.04, -5.2, -1.6, 0.9], "RPBE": [1.72, 1.72, -1.7, 1.3, 3.4], "log10_prefactor": 16.4}]}, {"dose": "SiH4", "sum": "Co(CO)2* + 2 SiH4(g) → CoSi2(s) + 2 CO(g) + 4 H2(g)", "steps": [{"step": "Co(CO)2* → Co(CO)* + CO*", "note": "Its lowest proposed path had no saddle. Any further barrier is the height of a pose on that path over the lowest one.", "rev-vdW-DF2": [0.09, 9.2, 10.0, 10.6], "r²SCAN+rVV10": [0.05, 9.4, 10.2, 10.8], "optB88-vdW": [0.11, 9.5, 10.3, 10.8], "RPBE": [0.04, 0.32, 9.9, 10.6, 11.1], "log10_prefactor": 13.4}, {"step": "Co(CO)* → Co* + CO*", "note": "Its lowest proposed path had no saddle. Any further barrier is the height of a pose on that path over the lowest one.", "rev-vdW-DF2": [0.09, 7.7, 8.4, 9.0], "r²SCAN+rVV10": [0.12, 0.37, 8.2, 8.9, 9.3], "optB88-vdW": [0.06, 0.39, 7.9, 8.6, 9.1], "RPBE": [-0.01, 0.46, 7.2, 8.1, 8.7], "log10_prefactor": 12.1}, {"step": "SiH4(g) → SiH4*", "times": "2", "rev-vdW-DF2": [-1.07, 0.0, 5.2, 5.1, 5.1], "r²SCAN+rVV10": [-1.32, 0.0, 5.2, 5.1, 5.1], "optB88-vdW": [-0.95, 0.0, 5.2, 5.1, 5.1], "RPBE": [-0.51, 0.0, 5.2, 5.1, 5.1]}, {"step": "SiH4* → SiH3* + H*, with no saddle by assumption", "times": "2", "note": "Many starts of SiH4* fell apart as they relaxed on the learned potential PET-MAD, so the simulation lets it split and rejoin with no saddle, beside any path that has one. DFT didn't test that.", "reaction_energy_eV": {"optB88-vdW": -0.27, "RPBE": -0.25}}, {"step": "SiH3* → SiH2* + H*", "times": "2", "rev-vdW-DF2": [0.04, 0.2, 11.6, 11.9, 12.1], "r²SCAN+rVV10": [-0.02, 0.16, 12.1, 12.3, 12.5], "optB88-vdW": [0.09, 0.25, 11.1, 11.5, 11.8], "RPBE": [0.06, 0.18, 11.8, 12.1, 12.3], "bonds_at_the_saddle": "Si–H 2.28 Å", "log10_prefactor": 13.7}, {"step": "SiH2* → SiH* + H*", "times": "2", "rev-vdW-DF2": [0.24, 0.24, 11.4, 11.8, 12.0], "r²SCAN+rVV10": [0.4, 0.4, 9.8, 10.5, 11.0], "optB88-vdW": [0.25, 0.25, 11.4, 11.8, 12.0], "RPBE": [0.24, 0.24, 11.3, 11.7, 11.9], "bonds_at_the_saddle": "Si–H 2.51 Å", "log10_prefactor": 13.9}, {"step": "CO* → CO(g)", "times": "2", "values": "as above"}, {"step": "SiH* → Si* + H*", "times": "2", "rev-vdW-DF2": [-0.04, 0.01, 12.9, 12.9, 13.0], "r²SCAN+rVV10": [-0.05, 0.0, 13.0, 13.1, 13.1], "optB88-vdW": [-0.04, 0.03, 12.7, 12.8, 12.8], "RPBE": [-0.05, 0.02, 12.9, 12.9, 13.0], "bonds_at_the_saddle": "Si–H 2.17 Å", "log10_prefactor": 13.1}, {"step": "2 H* → H2*", "times": "4", "rev-vdW-DF2": [-0.21, 0.22, 11.6, 12.0, 12.3], "r²SCAN+rVV10": [-0.26, 0.16, 12.2, 12.5, 12.7], "optB88-vdW": [-0.2, 0.26, 11.1, 11.6, 11.9], "RPBE": [-0.21, 0.26, 11.1, 11.6, 11.9], "bonds_at_the_saddle": "H–H 1.97 Å", "log10_prefactor": 13.9}, {"step": "H2* → H2(g)", "times": "4", "rev-vdW-DF2": [0.66, 0.66, 8.5, 9.6, 10.3], "r²SCAN+rVV10": [0.83, 0.83, 6.6, 8.0, 9.0], "optB88-vdW": [0.59, 0.59, 9.2, 10.2, 10.8], "RPBE": [0.44, 0.44, 10.8, 11.5, 11.9], "log10_prefactor": 15.3}, {"step": "Co* → Co(s)", "note": "r²SCAN+rVV10's energy is left out, since the adatom's borrowed change with spin wouldn't cancel against the solid's own. That functional's simulation still uses it.", "reaction_energy_eV": {"rev-vdW-DF2": -1.12, "optB88-vdW": -1.08, "RPBE": -0.96}}, {"step": "1/2 Co(s) + Si* → 1/2 CoSi2(s)", "times": "2", "reaction_energy_eV": {"rev-vdW-DF2": -0.59, "r²SCAN+rVV10": -0.55, "optB88-vdW": -0.58, "RPBE": -0.57}}]}]}, "competing_reactions": {"fastest_steps_of_each_reactant_and_ligand": {"SiH4*": [{"step": "SiH4* → SiH3* + H*", "rev-vdW-DF2": [0.09, 12.0, 12.1, 12.2], "r²SCAN+rVV10": [0.17, 11.1, 11.4, 11.6], "optB88-vdW": [-0.27, 0.07, 12.2, 12.3, 12.4], "RPBE": [-0.25, 0.11, 11.7, 11.9, 12.0], "bonds_at_the_saddle": "Si–H 1.93 Å", "log10_prefactor": 12.9}, {"step": "SiH4* → SiH4(g)", "rev-vdW-DF2": [1.07, 1.07, 4.8, 6.7, 8.0], "r²SCAN+rVV10": [1.32, 1.32, 2.1, 4.5, 6.1], "optB88-vdW": [0.95, 0.95, 6.0, 7.7, 8.9], "RPBE": [0.51, 0.51, 10.7, 11.6, 12.1], "log10_prefactor": 16.1}], "CO*": [{"step": "CO* → CO(g)", "values": "as above"}, {"step": "CO* → C* + O*", "rev-vdW-DF2": [1.45, 2.74, -16.5, -11.6, -8.1], "r²SCAN+rVV10": [1.52, 2.84, -17.6, -12.5, -8.9], "optB88-vdW": [1.36, 2.79, -17.1, -12.0, -8.5], "RPBE": [2.04, 3.03, -19.7, -14.2, -10.3], "bonds_at_the_saddle": "C–O 1.86 Å", "log10_prefactor": 12.5}]}, "the_precursor_alone": {"about": "One dose and purge of the precursor on the clean face at 400 °C, in rev-vdW-DF2's simulation.", "gases_given_off_less_taken_up_per_nm2": {"CO(g)": 620000, "Co(CO)4(g)": -160000, "Co2(CO)8(g)": -81}, "left_on_each_nm2": {"Co*": 0.12}, "one_of_its_routes": "Co(CO)4(g) → Co(s) + 4 CO(g)", "steps": [{"step": "Co(CO)4(g) → Co(CO)2* + 2 CO*", "note": "No minimum was found for Co(CO)4*, whose pieces stand for it.", "rev-vdW-DF2": [-5.04, 0.0, 2.8, 3.7, 3.7], "r²SCAN+rVV10": [-5.26, 0.0, 3.7, 3.7, 3.7], "optB88-vdW": [-4.95, 0.0, 3.1, 3.7, 3.7], "RPBE": [-3.74, 0.0, 3.8, 3.7, 3.7]}, {"step": "Co(CO)2* → Co(CO)* + CO*", "values": "as above"}, {"step": "Co(CO)* → Co* + CO*", "values": "as above"}, {"step": "CO* → CO(g)", "times": "4", "values": "as above"}, {"step": "Co* → Co(s)", "values": "as above"}]}, "by_thermodynamics": {"about": "Each reactant's most favourable overall reaction by itself or with the film, whatever its rate, among the calculated solids and this network's gases, by rev-vdW-DF2's free energy at 300 °C.", "Co2(CO)8": {"reaction": "5 CoSi(s) + Co(CO)4(g) → 3 Co2Si(s) + 2 SiO2(s) + 4 C(s)", "electronic energy, and free energy at 200, 300 and 400 °C with each gas at 1 bar, in eV": {"rev-vdW-DF2": [-10.47, -8.65, -8.3, -7.95], "r²SCAN+rVV10": [-11.63, -9.82, -9.47, -9.12], "optB88-vdW": [-11.16, -9.34, -8.99, -8.64], "RPBE": [-7.82, -6.01, -5.66, -5.31]}, "agreement": "The functionals agree on the sign at 300 °C, where they differ by up to 3.81 eV, or 47% of its mean size."}, "SiH4": {"reaction": "CoSi(s) + SiH4(g) → CoSi2(s) + 2 H2(g)", "electronic energy, and free energy at 200, 300 and 400 °C with each gas at 1 bar, in eV": {"rev-vdW-DF2": [-0.4, -0.92, -1.02, -1.12], "r²SCAN+rVV10": [-0.43, -0.95, -1.04, -1.14], "optB88-vdW": [-0.32, -0.84, -0.93, -1.04], "RPBE": [-0.15, -0.67, -0.77, -0.87]}, "agreement": "The functionals agree on the sign at 300 °C, where they differ by up to 0.27 eV, or 29% of its mean size."}}, "decomposition_in_the_gas": {"method": "Single points in Gaussian bases in our DFT code, on PBE0-D3(BJ) structures, for the single steps that a search with the learned potential OrbMol-v2 found likeliest. Saddles have transition-state theory's rates, and bonds that break without one a ceiling, from rejoining at every collision. The rates are for 10 Pa of the vapour in 100 Pa of N2, and are forward ones alone, so less is lost where the products rejoin. Surfaces, chains and routes of several steps aren't counted, and can be far faster. Against 5 measured rates of silanes' and aluminium alkyls' eliminations at high pressure, the rates were off by a mean factor of 18.1 in ωB97M-V, 19.8 in PBE0-D3(BJ) and 86.0 in r²SCAN-D4. As free-energy barriers, in ωB97M-V, 8 differences between them of over 0.2 eV (0.68 on average) were 29% off, and 100% had the right sign. So ωB97M-V missed our pass mark (tenfold, with differences under 50% off and 85% right in sign). No transition metal's rate was checked, nor the slowing at low pressure. These rates aren't in the simulation.", "Co2(CO)8": {"fastest_at_400_°C": "Co(CO)4 → Co(CO)3 + CO", "doubts": ["Some of these results are doubtful; see the notes after them."], "log10 of a ceiling on the calculated channels' forward rate per second at 200, 300 and 400 °C": {"ωB97M-V": [3.9, 5.0, 5.7], "PBE0-D3(BJ)": [2.6, 4.2, 5.1], "r²SCAN-D4": [4.0, 2.8, 4.0], "ωB97M(2)": [-4.2, -0.1, 2.8], "CCSD(T)": [4.8, 3.4, 4.5]}, "note": "The rate also counts the bridged molecule's own channels, which fade as it splits, so it can fall with temperature.", "notes_on_the_results": {"doubts": ["ωB97M-V's energy of Co(CO)4 → Co(CO)3 + CO is 36 kJ/mol below CCSD(T)'s 147 (both electronic), so the main value is unsure.", "Either side may be wrong."]}}, "SiH4": {"fastest_at_400_°C": "SiH4 → SiH2 + H2", "doubts": ["This molecule is one of the check's. At 837 °C and high pressure, ωB97M-V's rate for single molecules is 7.4 times too slow."], "log10 of the calculated channels' forward rate per second at 200, 300 and 400 °C": {"ωB97M-V": [-13.9, -9.4, -6.3], "PBE0-D3(BJ)": [-14.8, -10.2, -6.9], "r²SCAN-D4": [-15.2, -10.5, -7.2], "ωB97M(2)": [-14.9, -10.2, -7.0], "CCSD(T)": [-14.4, -9.8, -6.7]}}}}, "simulated_growth": {"about": "Simulated every 25 °C. Growth is the metal's atoms a nm² in the last cycle, and counts from 0.15. It's unlimited, as in chemical vapour deposition, if it's over 30 or if a dose of the precursor by itself still deposits over a quarter as much after 200 to 1,900 s of it, on the shared steps, which lack any traps or routes that this cycle's add. That deposit may then still be changing, by tenfold or more. What one reactant deposits otherwise is named at about that share, and etching is a net loss of the metal. Such rates assume an endless supply of gas. Self-limited growth needn't be saturated, since the cycle may clear the residues that stop a reactant by itself. A window is where growth is self-limited, the metal's share of the deposit is within 9 at.% of the film's, the precursor doesn't go on depositing with its residues, and no foreign solid is named. One is named only if it's favoured at the end of every dose (in unlimited growth, of the precursor's), among the elements and the incomplete set of compounds, nearly all binary, that were calculated. The face also has to hold over one atom a nm² of each of its foreign elements, even if only in whole ligands, so a solid may be favoured within a window too. Of several, the one that gains most for each of its atoms is named, though another may be more stable. Where the cycles swing, and no solid passes that test in all of them, one that passes it in over half of them is named. All four functionals put every checked deposition from a halide, a carbonyl or RuO4 too far uphill, by about half of its enthalpy's mean size, so a lack of growth, or etching, may be false even where they agree.", "doubt": "Any metal from the precursor by itself grows at this compound face's rates, though it would soon cover the face, so such growth may be false. The precursor's carbon has no sink in the model's main runs, so any that stays shuts the face, and limits the growth by assumption. A lack of deposition by the precursor alone, or a window's upper end, is therefore no sign that it's stable. In the other limit, if its carbon can also become graphite with no barrier, which may be too easy, the precursor alone first goes on depositing at 125 °C in rev-vdW-DF2. Only bare C atoms and chains become graphite, so any other fragments can jam the face, and delay that by over 100 K.", "rev-vdW-DF2": {"outcomes": {"50 to 75 °C": "no growth of CoSi", "100 °C": "self-limited growth, off the film's composition", "125 °C": "unlimited growth, off the film's composition, with solid SiO2 favoured", "150 to 175 °C": "unlimited growth, off the film's composition, with solid SiC favoured", "200 to 650 °C": "unlimited growth, off the film's composition, with solid C favoured"}, "°C": [100, 150, 200, 250, 300, 350, 400], "Co in a cycle": [0.89, 7.5, 150, 4300, 160000, 160000], "Si in a cycle": [1.8, 8.1, 310, 8600, 320000, 310000], "Co from the precursor alone, with no sink for its carbon": [0, 7.5, 150, 4300, 160000, 160000], "Co from the precursor alone, if its residues can form solids, and its carbon graphite, with no barrier": [0, 7.5, 150, 4300, 160000, 160000], "C left in broken ligands by its first dose": [0, 0, 0, 0, 0, 0, 0], "at_75_°C_where_the_cycles_give_no_growth": {"most_limiting_step": "Co(CO)2* → Co(CO)* + CO*, in the dose and purge of SiH4. Its barrier on the bare face is 0.38 eV. Made ten times faster both ways, it raises the growth a few cycles later from 0.0001 to 0.06, the most of 12 tried that pile up no residue. Over the last 20 of 200 more cycles the mean growth is 0.06 with that haste, and 0.0001 without."}}, "r²SCAN+rVV10": {"outcomes": {"50 to 100 °C": "no growth of CoSi", "150 °C": "unlimited growth, off the film's composition, with solid SiO2 favoured", "175 °C": "unlimited growth, off the film's composition, with solid SiC favoured", "200 to 650 °C": "unlimited growth, off the film's composition, with solid C favoured"}, "°C": [100, 150, 200, 250, 300, 350, 400], "Co in a cycle": [0, 160000, 160000], "Si in a cycle": [0, 8.1, 320000, 310000], "Co from the precursor alone, with no sink for its carbon": [0, 160000, 160000], "Co from the precursor alone, if its residues can form solids, and its carbon graphite, with no barrier": [0, 160000, 160000], "C left in broken ligands by its first dose": [0, 0, 0, 0, 0, 0, 0], "at_100_°C_where_the_cycles_give_no_growth": {"most_limiting_step": "Co(CO)2* → Co(CO)* + CO*, in the dose and purge of SiH4. Its barrier on the bare face is 0.36 eV. Made ten times faster both ways, it raises the growth a few cycles later from 0.00057 to 0.61, the most of 13 tried that pile up no residue. Over the last 20 of 200 more cycles the mean growth is 0.61 with that haste, and 0.00057 without."}}, "optB88-vdW": {"outcomes": {"50 to 75 °C": "no growth of CoSi", "100 °C": "self-limited growth, off the film's composition", "125 to 175 °C": "unlimited growth, off the film's composition, with solid SiO2 favoured", "200 to 650 °C": "unlimited growth, off the film's composition, with solid C favoured"}, "°C": [100, 150, 200, 250, 300, 350, 400], "Co in a cycle": [1.3, 7.1, 150, 4800, 160000, 160000], "Si in a cycle": [2.5, 8.1, 14, 310, 9600, 320000, 310000], "Co from the precursor alone, with no sink for its carbon": [0, 7.1, 150, 4800, 160000, 160000], "Co from the precursor alone, if its residues can form solids, and its carbon graphite, with no barrier": [0, 7.1, 150, 4800, 160000, 160000], "C left in broken ligands by its first dose": [0, 0, 0, 0, 0, 0, 0], "at_75_°C_where_the_cycles_give_no_growth": {"most_limiting_step": "Co(CO)2* → Co(CO)* + CO*, in the dose and purge of SiH4. Its barrier on the bare face is 0.35 eV. Made ten times faster both ways, it raises the growth a few cycles later from 8.3e-05 to 0.068, the most of 12 tried that pile up no residue. Over the last 20 of 200 more cycles the mean growth is 0.068 with that haste, and 8.3e-05 without."}}, "RPBE": {"outcomes": {"50 to 125 °C": "unlimited growth, off the film's composition", "150 °C": "unlimited growth, off the film's composition, with solid SiO2 favoured", "175 to 200 °C": "unlimited growth, off the film's composition", "225 to 525 °C": "unlimited growth, off the film's composition, with solid C favoured", "550 to 650 °C": "unlimited growth, off the film's composition"}, "°C": [100, 150, 200, 250, 300, 350, 400], "Co in a cycle": [42, 1800, 30000, 180000, 170000, 160000, 160000], "Si in a cycle": [83, 3500, 59000, 350000, 340000, 320000, 310000], "Co from the precursor alone, with no sink for its carbon": [42, 1800, 30000, 180000, 170000, 160000, 160000], "Co from the precursor alone, if its residues can form solids, and its carbon graphite, with no barrier": [42, 1800, 30000, 180000, 170000, 160000, 160000], "C left in broken ligands by its first dose": [0, 0, 0, 0, 0, 0, 0]}, "rev-vdW-DF2, if every adsorbate crowds every other": {"50 to 75 °C": "no growth of CoSi", "100 °C": "self-limited growth, off the film's composition", "125 °C": "no growth of CoSi, with solid SiO2 favoured", "150 to 200 °C": "no growth of CoSi", "225 to 250 °C": "unlimited growth, off the film's composition", "275 to 300 °C": "unlimited growth, off the film's composition, with solid SiO2 favoured", "325 to 650 °C": "no growth of CoSi"}}, "one_simulated_cycle": {"about": "Cycle 4 of rev-vdW-DF2's simulation at 100 °C, on each nm². Only the largest amounts are given.", "doses": [{"dose": "Co2(CO)8", "gases_given_off_less_taken_up": {"CO(g)": 2.9, "Co2(CO)8(g)": -0.39, "Co(CO)4(g)": -0.11}, "left_after_its_purge": {"Si*": 14, "Co(CO)2*": 4.0}, "change_in_solids": {}}, {"dose": "SiH4", "gases_given_off_less_taken_up": {"H2(g)": 3.6, "SiH4(g)": -1.8, "CO(g)": 0.65}, "left_after_its_purge": {"Si*": 14, "Co(CO)2*": 3.1, "CO*": 1.1}, "change_in_solids": {"CoSi2(s)": 0.89}}]}, "simulated_window_up_to_400_°C": {"rev-vdW-DF2": "none", "r²SCAN+rVV10": "none", "optB88-vdW": "none", "RPBE": "none", "agreement": "No functional has one.", "rev-vdW-DF2, if every adsorbate crowds every other": "none", "self-limited growth, without the window's other conditions": {"rev-vdW-DF2": "100 °C", "r²SCAN+rVV10": "125 °C", "optB88-vdW": "100 °C", "RPBE": "none"}}}